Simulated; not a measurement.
{"formula": "MgRu6P4", "space_group": "P-6m2", "property": "electron–phonon coupling and superconductivity", "method": {"name": "Harmonic phonons and their coupling to the electrons by linear response in r²SCAN, without spin–orbit coupling, and then the isotropic Eliashberg equations, with an assumed μ* of 0.13, the conventional value (arXiv:cond-mat/9604124), which we take at the phonons' root mean square energy", "program": "dft", "known_error": "In our tests on 39 superconductors it gave 0.3 to 5.5 times the measured transition temperature, and typically 1.3 times, on 20 its λ was typically 1.5 times the value inferred from experiment, and a few metals that hardly superconduct, or don't, got transitions of up to 12 K."}, "notes": ["The mesh of phonons stands for a supercell 14 Å wide. The electrons' smearing of 0.4 eV, with which the phonons were calculated, can hide a weak charge-density wave. For the sums over the Fermi surface, the phonons and their coupling were interpolated onto a much denser mesh.", "Our own script gets the gap at 0 K, which is Δ and not 2Δ, from the isotropic transition by Mitrović's fit, the coherence length from that gap, and the penetration depth from λ and the plasma energy, as means over directions for a crystal without defects."], "caution": "Some of these results are doubtful; see the notes after them.", "values": {"electron_phonon_coupling_lambda": 0.41, "lambda_by_the_element_that_moves": {"Mg": 0.03, "Ru": 0.31, "P": 0.07}, "three_lowest_branches_share_of_lambda_percent": 40, "most_strongly_coupled_share_of_the_zone_that_gives_half_of_lambda_percent": 33, "superconducting_temperature_K": 0.36, "superconducting_temperature_at_other_mu_star_K": {"0.10": 0.79, "0.16": 0.13}, "superconducting_temperature_anisotropic_K": 0.37, "superconducting_temperature_by_mcmillans_formula_K": 0.44, "superconducting_temperature_by_allen_and_dynes_formula_K": 0.45, "superconducting_gap_meV": 0.054, "london_penetration_depth_nm": 70, "coherence_length_nm": 1100, "sommerfeld_coefficient_with_phonon_enhancement_mJ_per_K2_per_mol_of_formula_units": 14, "states_of_both_spins_at_fermi_level_per_eV_per_atom": 0.38, "plasma_energy_eV": 3.4, "root_mean_square_fermi_speed_1e6_m_per_s": 0.39, "coupling_weighted_logarithmic_mean_phonon_energy_meV": 16, "coupling_weighted_root_mean_square_phonon_energy_meV": 22, "lambda_times_mean_square_phonon_energy_meV2": 210, "phonon_energy_below_which_half_of_lambda_lies_meV": 17, "highest_phonon_energy_meV": 54}, "structure": {"cell": {"a": 6.981, "c": 3.536}, "sites": [["Mg", "1a", 0, 0, 0], ["Ru", "3j", 0.5379, 0.4621, 0], ["Ru", "3k", 0.1955, 0.8045, 0.5], ["P", "1c", "1/3", "2/3", 0], ["P", "3k", 0.8147, 0.1853, 0.5]], "relaxed_in": "r²SCAN", "starting_structure": "a calculated one, made by putting other elements into a structure from the Materials Project or the Crystallography Open Database and relaxing it with the learned potential PET-OMat"}, "ground_state": {"method": "r²SCAN", "program": "dft", "energy_above_hull_meV_per_atom": 0, "magnetic_order": "none"}, "notes_on_the_results": {"notes": ["The anisotropic transition temperature is from equations that let the gap vary over the Fermi surface, and follow the density of states away from the Fermi level. At a quarter of that temperature, the middle 90% of the states at the Fermi level have gaps of 0.035 to 0.068 meV, a spread of 61% of their mean. With a transition under 1 K, that spread is unsure, and isn't among the values.", "With an eighth of the points on the mesh for the Fermi surface, λ comes out within 1%, and the transition within 0.1 K. The full mesh's density of states is within 3% of the converged one. The phonons' own mesh wasn't refined."]}, "run_times": {"this_property": ["r²SCAN single point, 2 runs (11 atoms): 10 s (112 k-points) and 21 s (686 k-points) on 4 vCPUs (Intel Xeon).", "r²SCAN relaxation (11 atoms, 297 k-points, 5 steps): 39 s on 4 vCPUs (Intel Xeon).", "r²SCAN DFPT electron–phonon coupling with its ground state, Boltzmann resistivity and Eliashberg equations (11 atoms, 128 k-points, 16-point q-mesh, 3,456-point fine k- and q-mesh): 12 min on 60 vCPUs (Intel Xeon).", "Together these used 12 vCPU-hours."]}}